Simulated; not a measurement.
{"molecule": "MnO2", "what": "The cross section and rate for the ionisation of manganese dioxide by electrons, with its polarisability, in the gas", "formula": "MnO2", "about": "Each species is calculated as one molecule in vacuum, in its lowest form found. Molecules are chosen to fill series, and some have never been made.", "series": ["The ions of MO2, in the gas", "The ions of MnOₙ, in the gas"], "method": {"structure": "The lowest form found of the neutral, a quartet, from starts that the learned potential OrbMol-v2 proposed. It was relaxed in ωB97X-D3(BJ), in PySCF.", "cross_section": "The binary-encounter-Bethe (BEB) model of Kim and Rudd (Phys. Rev. A 50, 3954), a formula with no fitted constant, on the binding and kinetic energies of Hartree–Fock orbitals from PySCF 2.15.1. Those are in def2-TZVP. The level with the largest share (88%) of the orbital that ωB97X-D3(BJ)'s ion lacks is moved to ωB97M-V's vertical ionisation energy, as is any that lies above that, and the others keep Hartree–Fock's energies, which are often too deep. The rates depend strongly on those levels, so they're rougher than the peak. It's the total over all the ions that a collision gives, but leaves out excitation followed by autoionisation. Orbitals of like energies are listed together. Atoms beyond Ne have that basis uncontracted, and SBKJC core potentials, after Huo and Kim (Chem. Phys. Lett. 319, 576). Ionisation from those cores is left out.", "on_G₀W₀'s_levels": "The same sum, on ωB97X-D3(BJ)'s orbitals in that basis, with their binding energies from PySCF's G₀W₀ (density-fitted, by analytic continuation), and with no level moved. Each estimates a band of the photoelectron spectrum, without spin–orbit coupling, though beyond about 20 eV a real band often breaks up into satellites. Levels that DFT puts deeper than 40 eV only keep DFT's energies, and are marked so. A level's make-up is Löwdin's, in the free atoms' orbitals. Each spin has levels of its own, which only roughly stand for the ion's multiplets.", "dipole_and_polarisability": "ωB97M-V without its VV10 term, in PySCF, with all electrons in x2c-TZVPPall and diffuse functions. The polarisability is the electronic part alone, from the dipole in small static fields."}, "checks_against_measurements": ["On 1 measured peak cross section of a transition metal's compound, BEB on Hartree–Fock's levels is off by 0.30 Å² (2.0%), but that is too few to judge. BEB on G₀W₀'s levels is off by 9.7%.", "The rates, and the cross sections away from the peak, aren't checked.", "On 23 measured first photoelectron bands of transition metals' compounds (mostly closed shells), G₀W₀ is off by a mean of 0.25 eV (2.6%) and at most 0.7 eV, which passes the limit of 5% that was set beforehand. Their deeper levels aren't checked.", "On 16 measured polarisabilities (of hydrides, halides, three metallocenes and OsO4), ωB97M-V is off by a mean of 0.31 Å³ (3.6%), which passes the limit of 6% that was set beforehand, as do its trends. It had no case like this one, so this counts as unchecked."], "doubts": ["Some of these results are doubtful; see the notes after them."], "vertical_ionisation_energy_eV": {"ωB97M-V": 10.46, "PBE0-D3(BJ)": 10.41, "r²SCAN-D4": 10.13, "B2GP-PLYP-D3(BJ)": 11.5, "CCSD(T)": 10.64}, "Hartree–Fock_orbitals_[binding_eV,kinetic_eV,electrons]": [[8.5, 41.0, 1, "moved to the ionisation energy"], [10.8, 54.9, 1], [12.2, 76.5, 1, "moved to the ionisation energy"], [13.3, 62.3, 1], [14.9, 68.0, 1], [16.0, 63.4, 1], [16.7, 65.5, 1], [16.9, 122.7, 1], [17.0, 66.0, 1], [17.0, 75.3, 1], [17.3, 73.5, 1], [18.6, 151.6, 1], [19.2, 158.3, 1], [19.6, 176.0, 1], [20.3, 151.4, 1], [32.0, 84.6, 1], [33.0, 80.6, 1], [36.1, 90.3, 1], [36.8, 85.9, 1], [64.2, 93.2, 2], [65.7, 90.0, 1], [77.1, 94.9, 3], [103.6, 50.7, 1], [114.0, 51.6, 1], [560.5, 794.6, 4]], "BEB_cross_section_Å²": {"12 eV": 0.179, "15 eV": 0.59, "20 eV": 1.51, "30 eV": 3.13, "50 eV": 4.74, "70 eV": 5.32, "100 eV": 5.54, "200 eV": 4.95, "500 eV": 3.25, "1000 eV": 2.07}, "its_peak": {"eV": 101, "Å²": 5.54}, "BEB_rate_coefficient_for_Maxwellian_electrons_m³_per_s": {"kT = 2 eV": {"value": 9.5e-17, "with_the_methods'_highest_and_lowest_ionisation_energies": [5.6e-17, 1.1e-16]}, "kT = 3 eV": {"value": 8.1e-16, "with_the_methods'_highest_and_lowest_ionisation_energies": [5.8e-16, 8.9e-16]}, "kT = 5 eV": {"value": 5.6e-15, "with_the_methods'_highest_and_lowest_ionisation_energies": [4.6e-15, 5.9e-15]}, "kT = 10 eV": {"value": 3.2e-14, "with_the_methods'_highest_and_lowest_ionisation_energies": [2.8e-14, 3.3e-14]}}, "on_G₀W₀'s_levels": {"G₀W₀_levels_[binding_eV,kinetic_eV,electrons,make-up]": [[10.2, 85.0, 1, "46% O 2p, 25% Mn 4s"], [11.2, 72.6, 1, "87% O 2p"], [11.6, 76.8, 1, "82% O 2p"], [11.9, 66.8, 2, "98% O 2p"], [12.7, 66.1, 2, "90% O 2p"], [13.7, 78.7, 1, "68% O 2p, 32% Mn 3d"], [14.1, 87.0, 2, "66% O 2p, 28% Mn 3d"], [14.3, 160.9, 2, "88% Mn 3d"], [14.6, 109.7, 2, "54% Mn 3d, 43% O 2p"], [15.6, 120.9, 1, "55% Mn 3d, 37% O 2p"], [28.3, 88.7, 2, "92% O 2s"], [29.0, 84.0, 2, "82% O 2s"], [59.3, 93.3, 2, "100% Mn 3p", "DFT's"], [60.6, 91.1, 1, "96% Mn 3p", "DFT's"], [63.8, 94.1, 3, "99% Mn 3p", "DFT's"], [92.5, 50.6, 1, "98% Mn 3s", "DFT's"], [96.3, 51.2, 1, "98% Mn 3s", "DFT's"], [523.9, 793.9, 4, "100% O 1s", "DFT's"]], "BEB_cross_section_Å²": {"12 eV": 0.0966, "15 eV": 0.714, "20 eV": 2.06, "30 eV": 3.93, "50 eV": 5.78, "70 eV": 6.45, "100 eV": 6.69, "200 eV": 5.97, "500 eV": 3.9, "1000 eV": 2.48}, "its_peak": {"eV": 100, "Å²": 6.69}, "BEB_rate_coefficient_for_Maxwellian_electrons_m³_per_s": {"kT = 2 eV": 1e-16, "kT = 3 eV": 9.7e-16, "kT = 5 eV": 7.1e-15, "kT = 10 eV": 4e-14}, "agreement": "Its first level, at 10.25 eV, is 2% below ωB97M-V's vertical ionisation energy. Its peak is 21% above that on Hartree–Fock's levels, and its rate at kT = 3 eV is 19% above theirs."}, "in_ωB97M-V": {"dipole_moment_D": 2.99, "mean_polarisability_Å³": 5.91}, "atoms_in_ωB97X-D3(BJ)_Å": "Mn 0.000 0.000 0.000; O -1.479 -0.259 0.476; O 0.917 -0.859 -0.950", "notes_on_the_results": {"doubts": ["The double hybrid lies 1.04 eV outside the other functionals' range for the vertical ionisation energy. Either side may be wrong, as where one determinant describes a species badly.", "In the reference determinant of CCSD(T), MnO2 is a mixture of spins (⟨S²⟩ is 4.20, against 3.75 for a pure quartet), which makes CCSD(T) and B2GP-PLYP-D3(BJ) less sure.", "In ωB97M-V, MnO2⁺ at the neutral's structure is a mixture of spins (⟨S²⟩ is 2.29, against 2.00 for a pure triplet), and no energy is corrected for that.", "In B2GP-PLYP-D3(BJ), MnO2⁺ at the neutral's structure slid away from the electronic state that it started in."]}, "run_times": ["ωB97X-D3(BJ) relaxations of a neutral species, with its vibrations, and its single points in four functionals and with spin–orbit coupling, and its ions at that structure, its Hartree–Fock orbitals and its dipole in small fields, in PySCF (3 atoms): 543 s on 4 vCPUs (AMD EPYC).", "ωB97X-D3(BJ) single points of a neutral and its cation, with the neutral's Hartree–Fock orbitals and G0W0 levels, in PySCF (3 atoms): 71 s on 4 vCPUs (Intel Xeon)."]}